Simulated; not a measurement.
{"formula": "KAsO3", "space_group": "P-1", "property": "band gap under pressure", "method": {"name": "r²SCAN, from cells of slightly less and more volume with the shape and atoms relaxed, at 0 K", "program": "dft", "known_error": "In our tests of r²SCAN on nine mostly stiff crystals without moments, the gap's dE/d ln V was on average 1.0 eV from the measured one and its dE/dP 7 meV per GPa, though a soft crystal's error per GPa can be many times that."}, "notes": ["The remaining notes are on the crystal's structure and ground state.", "The gap in r²SCAN is typically 20 to 30% too narrow, by our tests."], "caution": "Some of these results are doubtful; see the notes after them.", "values": {"gap_slope_with_pressure_meV_per_GPa": 24.7, "gap_slope_with_log_volume_eV": -0.56, "least_direct_gap_slope_with_log_volume_eV": -0.56, "hydrostatic_bulk_modulus_GPa": 22.6}, "structure": {"cell": {"a": 7.573, "b": 7.58, "c": 10.319, "alpha": 85.38, "beta": 68.82, "gamma": 73.02}, "sites": [["K", "2i", 0.0897, 0.3977, 0.1609], ["K", "2i", 0.2451, 0.2617, 0.4985], ["K", "2i", 0.2703, 0.949, 0.837], ["As", "2i", 0.1687, 0.8604, 0.2059], ["As", "2i", 0.2698, 0.7631, 0.4765], ["As", "2i", 0.4751, 0.4794, 0.7983], ["O", "2i", 0.0013, 0.7493, 0.2433], ["O", "2i", 0.1143, 0.6407, 0.5442], ["O", "2i", 0.1445, 0.0416, 0.1091], ["O", "2i", 0.1922, 0.9268, 0.3588], ["O", "2i", 0.2409, 0.5401, 0.8941], ["O", "2i", 0.3327, 0.8797, 0.5708], ["O", "2i", 0.4099, 0.7139, 0.122], ["O", "2i", 0.403, 0.3653, 0.2376], ["O", "2i", 0.4987, 0.6267, 0.3581]], "relaxed_in": "r²SCAN", "starting_structure": "a measured one from the Crystallography Open Database"}, "ground_state": {"method": "r²SCAN", "program": "dft", "energy_above_hull_meV_per_atom": 0, "band_gap_eV": 4.17, "magnetic_order": "none"}, "notes_on_the_results": {"notes": ["With 2% less and more volume (steps of 0.02 in ln V), and the shape and atoms relaxed, the pressure changes by +0.47 and −0.44 GPa, which is a bulk modulus of 22.6 GPa. Each 1% of volume changes a by 0.35%, b by 0.39% and c by 0.24%, and the angles too.", "The r²SCAN gap changes by +11 meV when squeezed and by −11 meV when stretched, so dE/d ln V is −0.56 eV and dE/dP is 24.7 meV per GPa.", "The gap stays direct, so the least direct gap has nearly the same slope.", "A slope of under 1 eV in the volume is within the method's error, so even its sign is unsure."]}, "run_times": {"this_property": ["r²SCAN relaxation in a fixed cell, 11 runs (30 atoms, 80 k-points): from 36 s (4 steps) to 67 s (6 steps) on 16 vCPUs, summing to 9.6 min.", "r²SCAN single point with band energies, 3 runs (30 atoms, 18 k-points, bands at 52 k-points): 15 to 17 s each on 16 vCPUs (AMD EPYC), summing to 48 s.", "Together these used 2.8 vCPU-hours."]}}